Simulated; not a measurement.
{"material": "amorphous SiO₂/largely crystalline HfO₂ with an oxide layer of 75% Ba and 25% V", "family": "dipole layers between amorphous silica and largely crystalline hafnia", "design": {"dopant": "V", "codopant": "Ba", "share": 75}, "added_cations_1e14_per_cm2": {"Ba": 5.44, "V": 1.81}, "method": "Learned potentials made this structure. NEP89 quenched the two films, and PET-MAD relaxed them, and then, with every mass set to 25 u, melted the middle of the stack at 5000 K, held it at 3200 K for 4.5 ps, cooled it to 1400 K in 9 ps and then to 100 K, and relaxed it. r²SCAN at 500 eV (PAW, Γ point, dipole correction) then relaxed it for up to 12 steps, towards 0.12 eV/Å. Atoms tagged 0 stayed where the potentials put them, and those tagged 2 moved as one body. The undoped stacks' and crystalline oxides' values were calculated beforehand in the DFT code, with the same PAW files. A threshold shift is the vacuum step of a blank, which is the same stack with a layer of HfO₂, less this stack's.", "check_against_measurements": "This method missed its check: for six elements, differences between mean shifts were 0.32 V off, where 0.25 was allowed and predicting no change gives 0.44. That supports a large change's direction, and not its size. The other quantities are unchecked. No measured shift was compared for Ba. No measured shift was compared for V.", "limits": "There is no silicon channel, gate metal or fixed charge, and the layer was put at the interface by hand. The potentials have no explicit long-range electrostatics. PET-MAD's energies favour large dipoles more than r²SCAN's do, so it probably exaggerates differences between layers. The slab's free faces can set its gap. The melt's height is fixed by an assumed volume for each oxide, which the added thickness mostly repeats.", "note": "This is one small glass. Its step scatters from glass to glass by 0.6 to 1.2 V, depending on the layer, so only the mean of many is a prediction. A state's shares are as the DFT code divides it among the atoms, and another division would give other shares.", "zero_of_the_shifts": "The blank only adds HfO₂ to HfO₂, which should shift nothing, yet its vacuum step lies 0.26 ± 0.05 V from that of the stack with no layer, for an unknown cause. So the zero of these shifts is unsure by about that much, and those from the blank were mostly more negative than the measured ones.", "threshold_shift_of_all_cells_V": {"mean": -1.229, "standard_error": 0.091, "cells": 128, "mean_from_the_stack_with_no_layer": -0.965}, "r2SCAN": {"vacuum_step_hafnia_less_silica_eV": 2.025, "slab_gap_eV": 1.762, "highest_filled_state_shares": {"O": 0.94, "Si": 0.0, "Hf": 0.02, "V": 0.01, "Ba": 0.02}, "lowest_empty_state_shares": {"O": 0.7, "Si": 0.24, "Hf": 0.0, "V": 0.0, "Ba": 0.05}, "threshold_shift_V": -3.518, "largest_force_left_eV_per_angstrom": 0.08, "dopants": {"Ba": {"effective_coordination_number": 5.72, "oxygen_bond_angstrom": 2.702, "share_of_its_oxygens_on_Si": 0.29, "share_of_its_oxygens_on_Hf": 0.64}, "V": {"effective_coordination_number": 3.8, "oxygen_bond_angstrom": 1.727, "share_of_its_oxygens_on_Si": 0.11, "share_of_its_oxygens_on_Hf": 0.44}}, "Si_O_Si_bridges": 45, "oxygens_on_one_Si": 6, "O_O_bonds": 0}, "HSE06_on_that_structure": {"vacuum_step_hafnia_less_silica_eV": 1.982, "slab_gap_eV": 2.65}, "structure_from_the_learned_potentials": {"cell_angstrom": [10.5, 10.5, 30.0], "elements": "O Si Si O O Si Si O O Si O O Si O O O O O Si O O O O O O O O O Si O O Si O O O Si Si O O O Si O O O Si O O Si O O Si Si Si O Si O O O O Si O O Si Si Si O Si Si O O O O Hf Hf O Hf Hf O O O Hf Hf O O O O O O O O O O Hf O O O Hf Hf Hf O O O O O O Hf O Hf O O O O O O O O O Hf Hf Hf O O O Hf O O O Hf O O Hf Hf Hf O O Hf O O Hf O O Hf O Hf V O O O O O O O Ba Ba Ba O Ba O O Ba O V Ba", "tags": "1000101111101001001100001010101011101111000010000101110001101010001001101211121122121222121222211212211122211212112222212111111212112122221111221111111111111111111", "positions_angstrom": [[10.189, 0.126, 10.033], [2.773, 7.508, 6.207], [5.548, 6.995, 7.011], [3.584, 1.217, 7.952], [2.56, 1.845, 10.222], [3.217, 6.475, 8.718], [0.066, 5.016, 10.66], [2.426, 2.869, 12.624], [3.857, 10.127, 10.398], [3.471, 9.71, 12.01], [8.302, 2.566, 9.217], [2.497, 7.604, 7.807], [1.856, 1.53, 13.464], [8.548, 8.969, 6.049], [0.393, 4.509, 6.786], [2.374, 8.489, 12.02], [6.854, 7.806, 7.523], [10.115, 5.268, 9.149], [3.794, 1.062, 9.557], [4.374, 4.758, 15.251], [9.142, 8.653, 8.62], [6.147, 5.694, 6.25], [2.276, 0.732, 5.82], [8.913, 0.657, 7.586], [1.32, 4.055, 10.639], [10.33, 0.14, 5.442], [0.346, 1.057, 12.93], [8.212, 4.478, 7.493], [9.835, 10.437, 13.642], [4.796, 1.503, 5.67], [9.181, 4.395, 11.274], [2.027, 4.667, 6.74], [2.948, 6.726, 10.276], [8.908, 9.924, 12.257], [5.196, 1.862, 9.855], [0.05, 9.358, 9.04], [5.358, 3.482, 9.717], [2.916, 0.391, 12.894], [4.888, 9.182, 12.612], [4.542, 7.538, 14.681], [6.69, 4.342, 6.95], [7.545, 0.778, 5.326], [4.416, 7.71, 6.055], [2.776, 3.269, 6.33], [8.927, 0.444, 11.027], [5.593, 3.934, 8.092], [2.401, 5.958, 5.772], [9.656, 5.201, 7.601], [9.346, 6.672, 6.99], [8.543, 1.93, 11.607], [8.824, 0.057, 6.054], [2.626, 3.225, 11.068], [1.686, 7.485, 10.983], [0.898, 8.32, 9.878], [1.202, 10.078, 6.147], [2.55, 5.073, 8.228], [4.798, 6.534, 8.372], [0.545, 6.379, 11.465], [4.002, 4.012, 10.497], [6.364, 1.635, 6.083], [6.667, 3.894, 10.64], [6.475, 1.238, 7.665], [8.167, 3.229, 10.713], [3.366, 1.736, 6.437], [7.773, 1.135, 8.648], [0.888, 9.844, 7.738], [5.71, 8.461, 13.975], [8.456, 7.984, 7.315], [6.737, 3.186, 5.838], [0.116, 9.156, 14.158], [7.636, 0.145, 9.954], [1.851, 8.677, 5.554], [4.729, 3.514, 20.446], [4.598, 2.211, 24.248], [6.37, 2.199, 20.655], [8.377, 2.792, 20.625], [0.536, 7.901, 20.595], [2.847, 1.063, 24.672], [9.666, 0.289, 17.309], [1.614, 0.881, 18.315], [2.845, 10.129, 23.145], [6.351, 10.127, 23.143], [0.673, 8.958, 18.988], [4.598, 3.464, 22.666], [3.029, 6.528, 16.894], [6.35, 8.754, 24.613], [9.848, 8.754, 24.624], [8.109, 8.716, 22.662], [6.474, 7.53, 20.295], [2.846, 6.316, 24.674], [6.282, 10.023, 21.043], [4.598, 0.74, 22.858], [9.846, 4.874, 23.149], [8.098, 5.992, 22.854], [6.349, 1.062, 24.671], [2.985, 9.903, 20.997], [7.936, 9.008, 20.421], [4.598, 7.462, 24.245], [2.896, 5.721, 18.814], [1.09, 8.716, 22.662], [8.1, 3.466, 22.665], [4.706, 9.96, 18.976], [8.265, 8.095, 16.341], [7.942, 3.79, 19.038], [1.097, 0.743, 22.856], [2.844, 4.875, 23.152], [4.596, 5.989, 22.859], [1.144, 3.878, 20.472], [6.413, 4.792, 21.036], [6.349, 3.504, 24.62], [2.815, 2.368, 20.671], [8.1, 0.743, 22.853], [8.322, 0.875, 19.785], [1.25, 6.18, 20.031], [1.097, 3.465, 22.669], [2.844, 8.755, 24.613], [6.348, 6.314, 24.672], [8.1, 2.21, 24.247], [6.348, 4.876, 23.148], [7.808, 5.776, 19.746], [4.599, 8.714, 22.662], [4.618, 4.734, 18.833], [2.12, 5.967, 14.28], [6.342, 0.798, 19.074], [3.639, 7.466, 19.464], [1.696, 4.062, 18.559], [9.704, 4.538, 21.048], [8.099, 7.462, 24.244], [3.028, 4.789, 21.008], [9.844, 3.502, 24.623], [10.303, 0.362, 19.183], [3.14, 0.839, 19.509], [1.094, 7.463, 24.246], [8.658, 5.141, 15.871], [9.845, 6.31, 24.674], [9.848, 10.124, 23.147], [9.848, 1.059, 24.674], [1.095, 5.99, 22.858], [4.688, 8.633, 20.577], [9.121, 7.324, 20.462], [9.859, 9.787, 21.012], [7.96, 10.138, 16.381], [2.848, 3.505, 24.624], [1.097, 2.209, 24.251], [3.462, 6.127, 15.205], [4.664, 2.042, 18.86], [10.418, 2.236, 20.07], [8.797, 0.518, 14.716], [1.807, 1.682, 15.024], [7.141, 6.166, 17.938], [6.235, 9.474, 15.097], [7.409, 9.442, 18.508], [0.372, 3.005, 16.682], [6.529, 8.213, 10.809], [9.482, 6.893, 13.947], [9.542, 5.821, 18.447], [1.36, 9.127, 16.447], [0.029, 6.929, 16.311], [6.844, 1.16, 17.161], [5.539, 7.885, 17.343], [6.833, 7.648, 13.133], [9.023, 6.439, 16.967], [6.337, 3.832, 16.881]]}, "structure_after_r2SCAN": {"cell_angstrom": [10.5, 10.5, 30.0], "elements": "O Si Si O O Si Si O O Si O O Si O O O O O Si O O O O O O O O O Si O O Si O O O Si Si O O O Si O O O Si O O Si O O Si Si Si O Si O O O O Si O O Si Si Si O Si Si O O O O Hf Hf O Hf Hf O O O Hf Hf O O O O O O O O O O Hf O O O Hf Hf Hf O O O O O O Hf O Hf O O O O O O O O O Hf Hf Hf O O O Hf O O O Hf O O Hf Hf Hf O O Hf O O Hf O O Hf O Hf V O O O O O O O Ba Ba Ba O Ba O O Ba O V Ba", "tags": "1000101111101001001100001010101011101111000010000101110001101010001001101211121122121222121222211212211122211212112222212111111212112122221111221111111111111111111", "positions_angstrom": [[10.189, 0.162, 9.959], [2.773, 7.508, 6.207], [5.548, 6.995, 7.011], [3.584, 1.217, 7.952], [2.573, 1.856, 10.186], [3.217, 6.475, 8.718], [0.085, 5.001, 10.657], [2.341, 2.816, 12.582], [3.875, 10.103, 10.318], [3.532, 9.682, 11.947], [8.314, 2.561, 9.206], [2.497, 7.604, 7.807], [1.819, 1.416, 13.35], [8.548, 8.969, 6.049], [0.393, 4.509, 6.786], [2.42, 8.492, 11.98], [6.854, 7.806, 7.523], [10.115, 5.268, 9.149], [3.805, 1.056, 9.557], [4.568, 4.582, 14.753], [9.142, 8.653, 8.62], [6.147, 5.694, 6.25], [2.276, 0.732, 5.82], [8.913, 0.657, 7.586], [1.346, 4.062, 10.574], [10.33, 0.14, 5.442], [0.384, 0.832, 12.698], [8.212, 4.478, 7.493], [9.924, 10.19, 13.476], [4.796, 1.503, 5.67], [9.209, 4.353, 11.258], [2.027, 4.667, 6.74], [2.926, 6.71, 10.261], [8.899, 9.768, 12.099], [5.21, 1.854, 9.843], [0.05, 9.358, 9.04], [5.364, 3.473, 9.735], [3.016, 0.4, 12.799], [4.954, 9.134, 12.489], [4.531, 7.4, 14.459], [6.69, 4.342, 6.95], [7.545, 0.778, 5.326], [4.416, 7.71, 6.055], [2.776, 3.269, 6.33], [8.95, 0.416, 11.002], [5.593, 3.934, 8.092], [2.401, 5.958, 5.772], [9.656, 5.201, 7.601], [9.346, 6.672, 6.99], [8.54, 1.886, 11.594], [8.824, 0.057, 6.054], [2.622, 3.219, 11.066], [1.683, 7.479, 11.003], [0.894, 8.321, 9.879], [1.202, 10.078, 6.147], [2.55, 5.073, 8.228], [4.798, 6.534, 8.372], [0.527, 6.377, 11.425], [4.011, 4.0, 10.499], [6.364, 1.635, 6.083], [6.686, 3.876, 10.626], [6.475, 1.238, 7.665], [8.178, 3.198, 10.72], [3.366, 1.736, 6.437], [7.773, 1.135, 8.648], [0.888, 9.844, 7.738], [5.722, 8.311, 13.826], [8.456, 7.984, 7.315], [6.737, 3.186, 5.838], [0.226, 8.883, 13.844], [7.641, 0.145, 9.924], [1.851, 8.677, 5.554], [4.82, 3.201, 20.128], [4.685, 1.904, 23.914], [6.443, 1.861, 20.368], [8.446, 2.427, 20.328], [0.653, 7.569, 20.302], [2.934, 0.756, 24.338], [9.787, -0.152, 17.064], [1.713, 0.538, 18.026], [2.932, 9.822, 22.811], [6.437, 9.82, 22.809], [0.845, 8.619, 18.71], [4.684, 3.157, 22.333], [3.078, 6.131, 16.529], [6.437, 8.447, 24.279], [9.935, 8.446, 24.291], [8.195, 8.409, 22.328], [6.561, 7.203, 19.97], [2.932, 6.008, 24.34], [6.36, 9.694, 20.704], [4.685, 0.433, 22.524], [9.932, 4.566, 22.815], [8.184, 5.685, 22.52], [6.435, 0.755, 24.338], [3.076, 9.596, 20.661], [8.012, 8.656, 20.111], [4.684, 7.155, 23.911], [2.977, 5.392, 18.523], [1.176, 8.409, 22.328], [8.187, 3.159, 22.331], [4.794, 9.644, 18.642], [8.278, 7.723, 15.985], [8.002, 3.398, 18.72], [1.183, 0.436, 22.522], [2.931, 4.568, 22.818], [4.683, 5.682, 22.525], [1.222, 3.563, 20.147], [6.519, 4.465, 20.697], [6.436, 3.197, 24.286], [2.913, 2.06, 20.353], [8.186, 0.436, 22.519], [8.42, 0.508, 19.492], [1.311, 5.841, 19.711], [1.183, 3.158, 22.335], [2.93, 8.448, 24.279], [6.434, 6.007, 24.338], [8.186, 1.903, 23.913], [6.434, 4.569, 22.815], [7.969, 5.391, 19.494], [4.685, 8.407, 22.328], [4.724, 4.443, 18.503], [2.278, 5.767, 13.798], [6.426, 0.482, 18.784], [3.716, 7.161, 19.115], [1.801, 3.726, 18.248], [9.739, 4.228, 20.69], [8.186, 7.155, 23.911], [3.122, 4.492, 20.646], [9.93, 3.195, 24.289], [10.424, 0.009, 18.923], [3.245, 0.542, 19.191], [1.181, 7.156, 23.912], [8.732, 4.752, 15.557], [9.931, 6.003, 24.34], [9.934, 9.817, 22.813], [9.934, 0.752, 24.34], [1.182, 5.683, 22.524], [4.762, 8.326, 20.256], [9.236, 6.994, 20.068], [9.96, 9.434, 20.689], [8.038, 9.776, 16.201], [2.934, 3.198, 24.29], [1.183, 1.902, 23.917], [3.545, 5.871, 14.837], [4.771, 1.752, 18.524], [10.497, 1.936, 19.698], [8.9, 0.249, 14.546], [1.665, 1.52, 14.893], [7.345, 5.849, 17.669], [6.272, 9.296, 14.938], [7.468, 9.11, 18.179], [0.124, 2.732, 16.648], [6.638, 8.231, 10.746], [9.356, 6.699, 13.787], [9.697, 5.266, 18.084], [1.46, 8.808, 16.211], [0.043, 6.634, 16.019], [6.998, 0.892, 16.908], [5.627, 7.478, 17.119], [6.812, 7.482, 12.952], [9.085, 6.001, 16.7], [6.306, 3.46, 16.614]]}, "run_times": ["melt and quench of 2 cells with the learned potential PET-MAD, 64 runs (163 atoms): 2,195 to 5,053 s each on 4 vCPUs (AMD EPYC, Intel Xeon).", "r²SCAN relaxation, 128 runs (163 atoms): 127 to 901 s each on 16 vCPUs (AMD EPYC, Intel Xeon).", "HSE06 single point, 4 runs (163 atoms): 440 to 866 s each on 16 vCPUs (AMD EPYC, Intel Xeon)."]}